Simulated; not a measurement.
{"formula": "MnPt5Sb", "space_group": "P4/mmm", "property": "Mössbauer parameters", "of": {"nucleus": "121Sb"}, "method": {"name": "r²SCAN", "program": "dft", "known_error": "In our tests its isomer shifts missed 16 measured ones by 0.5 mm/s on average, and its quadrupole couplings missed 83 measured ones of various elements, three of them Sb's, by 10% in the median."}, "notes": ["The parameters are for atoms at rest. Velocities are for the γ ray of 37.13 keV. The coupling is eQVzz, for the ground level's tabulated quadrupole moment Q of −543 mb (Stone, IAEA, INDC(NDS)-0833, 2021).", "The hyperfine field rests on the calculated magnetic order, leaves out its orbital and dipolar parts, and isn't given as a value. At Sb in Pd₂MnSb it was 15% too large (Phys. Rev. C 13, OSTI 7362589).", "The isomer shift is against InSb, from the density at the nucleus by a straight line that is fitted to the measured shifts of 16 sites. In our tests that line put InSb itself at +0.47 mm/s, and not at zero. How well it ranks similar crystals hasn't been tested.", "Spin–orbit coupling is left out, which can move the gradients at and beside Pt and Sb. In our tests it moved some heavy elements' by next to nothing, and Bi's in Bi₂Se₃ by over half.", "The gradients are those of the magnetic state, whose order, uneven filling of the orbitals or slight distortion can give a site a gradient or an asymmetry that the structure's symmetry forbids.", "The remaining notes are on the crystal's structure and ground state.", "r²SCAN can give a metal moments that are too large, or that the real one lacks, and can choose the wrong order."], "values": {"sites": {"Sb": {"isomer_shift_mm_per_s": 2.37, "quadrupole_coupling_mm_per_s": 1.29, "Vzz_1e21_V_per_m2": -2.93, "asymmetry": 0, "Vzz_axis": "along c", "contact_hyperfine_field_T": null}}}, "structure": {"cell": {"a": 3.941, "c": 7.597}, "sites": [["Mn", "1a", 0, 0, 0], ["Pt", "1c", 0.5, 0.5, 0], ["Pt", "4i", 0, 0.5, 0.2574], ["Sb", "1d", 0.5, 0.5, 0.5]], "relaxed_in": "r²SCAN", "starting_structure": "a calculated one, made by putting other elements into a structure from the Materials Project or the Crystallography Open Database and relaxing it with the learned potential PET-OMat"}, "ground_state": {"method": "r²SCAN", "program": "dft", "energy_above_hull_meV_per_atom": 0, "magnetic_order": "ferromagnetic"}, "notes_on_the_results": {"notes": ["At Sb the calculation gives a contact hyperfine field of +4.1 T, counted as positive along the crystal's net spin moment.", "By Löwdin's projections, Sb's valence shell holds 1.59 s and 3.33 p electrons, of which the p orbital along the axis of Vzz holds 1.12 electrons, and the two across it 1.10 each on average. These counts move charge from anions to cations, so they compare only between sites with like neighbours, and to about 0.03 electron. In our tests an imbalance of under 0.2 electron followed the gradient poorly. In a few test crystals an s electron was worth about −19 mm/s of shift, and a p electron +1."]}, "run_times": {"this_property": ["r²SCAN single point with electric field gradients, 2 runs (7 atoms, spin-polarised): 42 s (1,536 k-points) and 75 s (3,388 k-points) on 16 vCPUs (AMD EPYC).", "r²SCAN single point (7 atoms, 784 k-points, spin-polarised): 83 s on 4 vCPUs (AMD EPYC).", "Together these used 37 vCPU-minutes."]}}